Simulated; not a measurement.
{"formula": "Sm2Pd2Pb", "space_group": "P4/mbm", "property": "plasma frequency and Fermi velocity", "method": {"name": "r²SCAN", "program": "Our DFT code and BoltzTraP2 26.3.1", "known_error": "In our tests on 28 metals, its plasma frequencies missed the measured ones by 13% in the median and were mostly too high, most of all in the magnets Fe and FeSn, at 1.7 and 2.6 times the measured."}, "notes": ["BoltzTraP2 interpolated the bands from 588 irreducible k-points. The sums over the Fermi surface are at 300 K, without spin–orbit coupling. The plasma frequency is Drude's, unscreened. All electrons are taken to have one mean free path λ, which isn't calculated. Correlations that make electrons heavier are left out.", "The remaining notes are on the crystal's structure and ground state.", "Sm is calculated as trivalent, with its 4f electrons held in the core, so their moment and levels are left out. Its PAW file is pslibrary's, regenerated with an added f projector that was set by agreement with VASP.", "The ground state's values with spin–orbit coupling are our DFT code's without it, plus the changes that VASP finds in r²SCAN, since our DFT code can't add it with our PAW files that hold 4f electrons in the core."], "values": {"plasma_frequency_eV": 3.99, "rms_fermi_velocity_1e5_m_per_s": 5.34, "resistivity_times_mean_free_path_1e-16_ohm_m2": 17.6, "lowest_plasma_frequency_eV": 3.44, "highest_plasma_frequency_eV": 4.91, "resistivity_times_mean_free_path_along_best_axis_1e-16_ohm_m2": 13.7, "resistivity_times_mean_free_path_along_worst_axis_1e-16_ohm_m2": 20.7}, "structure": {"cell": {"a": 7.877, "c": 3.762}, "sites": [["Sm", "4g", 0.1762, 0.6762, 0], ["Pd", "4h", 0.3761, 0.8761, 0.5], ["Pb", "2b", 0, 0, 0.5]], "relaxed_in": "r²SCAN", "starting_structure": "a measured one from the Crystallography Open Database"}, "ground_state": {"method": "r²SCAN", "program": "our DFT code", "energy_above_hull_meV_per_atom": 0, "magnetic_order_without_4f_moments": "none"}, "notes_on_the_results": {"notes": ["The plasma frequency is 3.44 eV in the ab plane and 4.91 along c, with a root mean square of 3.99. On their own k-mesh, these sums have 0.50 states per eV and atom at the Fermi level.", "The resistivity times λ is 20.7 × 10⁻¹⁶ Ω m² in the ab plane and 13.7 along c, with a harmonic mean of 17.6."]}, "run_times": {"this_property": ["Our DFT code, r²SCAN single point with band energies (10 atoms, 192 k-points, bands at 42 k-points): 21 s on 4 vCPUs (AMD EPYC).", "Our DFT code, r²SCAN single point with band energies, 6 runs (10 atoms, 192 k-points): from 13 s (bands at 236 k-points) to 24 s (bands at 588 k-points) on 16 vCPUs (AMD EPYC), summing to 1.7 min.", "BoltzTraP2, band interpolation and Boltzmann transport, 4 runs (10 atoms): from 3 s (8 bands, 42 irreducible k-points) to 7 s (9 bands, 588 irreducible k-points) on 4 vCPUs (Intel Xeon), summing to 21 s.", "Together these used 31 vCPU-minutes."]}}